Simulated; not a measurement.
{"what": "Modifying a surface, as before an etch: added Br, on bare GaAs(110)", "coverage": "8 Br atoms in the cell, which is 5.9 per nm², or 4/3 for each (1×1) cell of the unreconstructed face", "series": "The coverage changes, through 2, 4, 6, 8, 12, 16, 18 and 24 in the cell.", "method": "Plane-wave PAW DFT in our DFT code, with a smooth cutoff centred on 570 eV, a Γ-centred 3×3 mesh, a dipole correction, and Gaussian smearing of 0.02 eV, extrapolated to zero. Slabs and gases were relaxed in r²SCAN+rVV10. RPBE, rev-vdW-DF2 and HSE06 are single points on the r²SCAN+rVV10 structures and lattice, and of those only rev-vdW-DF2 has dispersion. The cell keeps the untreated lattice, so a modified layer can be strained. Energies have no zero-point, thermal or spin–orbit terms, and none is a barrier. Each slab's energy had a search for lower electronic states, spin-polarised ones included (a lighter one in HSE06). Each gas is the lowest of a few shapes, in each functional's own lowest spin, which needn't be the measured ground state.", "starting_surface": "Ga₃₀As₃₀, over 135.3 Å². The slab was cut from the bulk crystal, with 5 atomic layers and a bare, relaxed back. The lowest 2 are held.", "search": "Basin hopping with short anneals, on the learned potentials PET-MAD-XS and PET-MAD-S (1.6), which have no spin, tried 7,263 structures, with the added atoms on the surface, in its bonds and beneath it. From the lowest, 200 more were tried on another learned potential. The lowest structures on like materials, at a neighbouring coverage (after a further search) and with other added elements were also tried here, first on a learned potential. The surface's own atoms could move, but none was added or lost. A structure didn't count if a molecule had come off, if two like added atoms had bonded, if one lay among the held atoms, or if it stood over 6 Å above the starting top. DFT calculated 18 of them and relaxed 1, with PET-MAD-S choosing the optimiser's steps. The lowest in this cell needn't be the real surface's form, nor one that it can reach.", "known_errors": "This kind's check against measurements passed for structures, and missed for energies and levels. In r²SCAN+rVV10, 25 bond lengths of adatoms on metals, Si and Ge were off by a mean 1.3% (0.03 Å), and the commonest site was right in all 30 layers, though for I on Ni(100) the lowest structure was a rebuilt one, and not the measured overlayer. It overbound H, O, Cl and I on metals by a mean 12% of the bond to the free atom (0.41 eV in 14 cases, against a mark of 8%), and by 28% in the four with a halogen. On those 14, rev-vdW-DF2 erred by 12% and RPBE by 5%. They take the lowest calculated coverage, which can be below the measured one. In r²SCAN+rVV10, eight changes of a work function, ionisation energy or electron affinity were off by a mean 38% (0.51 eV, against a mark of 25%), and 11 of 12 measured signs were right. The largest error was 87% (2.6 eV), for O on diamond, where the search found a rebuilt layer that the real surface needn't have. No binding energy was checked on a semiconductor. Against nine measured enthalpies of reactions among main-group gases, the bare electronic energies were off by a mean 2% (0.16 eV) in r²SCAN+rVV10, 8% in RPBE, 5% in rev-vdW-DF2 and 2% in HSE06. Against four of tungsten's fluorides, which also lack spin–orbit coupling, r²SCAN+rVV10 overbound by a mean 7% (0.9 eV). Removal energies haven't been checked against measurements, and aren't etch rates. They can jump by several eV between coverages, with how well the hole heals. Of about 1,600 whose remaining atoms another calculation also reached, a fifth were over 10% lower with the rest in its lowest known form. RPBE's removal energies can be far below the others'. In one test each on Si, TiN and HfO₂, relaxing the slabs in RPBE at its own volume raised them by 1, 5 and 19% (up to 0.65 eV), which closed under a fifth of that difference. A second search, twice as hard and from another seed, ended over 0.05 eV a cell above or below the first in 3 of 78 plain overlayers, and in 33 of 76 rebuilt layers. Those 33 differed by a median 3% of the mean reaction energy (0.04 eV), and four by over 10%. On the same structures and one k-point, VASP differed from our DFT code by a mean 0.7% in both 173 reaction energies (0.01 eV) and 100 removal energies (0.03 eV). Lower structures can still have been missed. A rebuilt layer's shift of levels depends on the structure that its search ended in, which all the methods share. In 76 such layers a second search moved it by a mean 22% (0.24 eV) in r²SCAN+rVV10, and by up to 2 eV, with a change of sign. It moved 78 plain overlayers' shifts by a mean 4%, and seven of those by 0.05 to 0.5 eV.", "lowest_structure_in_r²SCAN+rVV10": "Back bonds broken in the cell: 8. Added atoms that lie beneath a neighbour: 0. Atoms other than H, N, O, S and halogens that lie over 1.2 Å from the starting places that they best match: 2 As (up to 3.1 Å) and 2 Ga (up to 3.6 Å; 2 lifted by over 1.5 Å, and at most 1.7). New bonds among the surface's own atoms: 4 As–As and 2 As–Ga.", "reaction_energies_eV (negative is downhill)": [{"reaction": "1/2 Br₂(g) → Br(surface)", "mean_from_the_starting_surface": {"r²SCAN+rVV10": -1.73, "RPBE": -1.2, "rev-vdW-DF2": -1.56, "HSE06": -1.46}, "methods_on_its_sign": "they agree", "mean_from_6_to_8_in_the_cell": {"r²SCAN+rVV10": -1.76, "RPBE": -1.22, "rev-vdW-DF2": -1.57, "HSE06": -1.48}}, {"reaction": "Br(g) → Br(surface)", "mean_from_the_starting_surface": {"r²SCAN+rVV10": -2.9, "RPBE": -2.32, "rev-vdW-DF2": -2.8, "HSE06": -2.6}, "methods_on_its_sign": "they agree"}, {"reaction": "HBr(g) → Br(surface) + 1/2 H₂(g)", "mean_from_the_starting_surface": {"r²SCAN+rVV10": -1.2, "RPBE": -0.73, "rev-vdW-DF2": -1.12, "HSE06": -0.92}, "methods_on_its_sign": "they agree"}], "taking_off_an_atom": {"about": "The energy to take one atom of the surface into the gas, alone or with ligands from within 5 Å. PET-MAD-S ranked up to 12 unlike atoms that have enough within that reach, mostly with only their own and the nearest others, and DFT relaxed what the easiest of those left behind. That had no further search, so each value is an upper bound on its reaction's energy in this cell. A lone atom was taken from a modified site. Bonds and moves are net changes, since a like atom can drop into the hole. Only these products were tried.", "from_this_surface": [{"leaves_as": "GaBr(g)", "its_unpaired_electrons_in_r²SCAN+rVV10": 0, "energy_eV": {"r²SCAN+rVV10": 2.65, "RPBE": 1.07, "rev-vdW-DF2": 1.91, "HSE06": 2.04}, "methods_on_the_sign": "they agree", "bonds_cut": {"As–Ga": 2, "Ga–Br": 1}, "net_bonds_gained_by_the_rest": {"As–As": 1}, "its_ligands": "It had 1 of its 1 ligand already.", "atoms_tried": 5, "largest_move_of_the_rest_Å": 1.35}, {"leaves_as": "GaBr₃(g)", "its_unpaired_electrons_in_r²SCAN+rVV10": 0, "energy_eV": {"r²SCAN+rVV10": 3.9, "RPBE": 2.39, "rev-vdW-DF2": 3.44, "HSE06": 3.18}, "methods_on_the_sign": "they agree", "bonds_cut": {"As–Ga": 2, "Ga–Br": 3}, "its_ligands": "It had 2 of its 3 ligands, but by the net change it left 1 of those behind, and took 2 from other atoms.", "atoms_tried": 5, "largest_move_of_the_rest_Å": 0.61, "with_the_rest_in_its_lowest_known_form": {"about": "Another calculation reached a lower structure of the remaining atoms, by taking GaBr off the surface with added Br (6 in the cell). Getting there from this one may take several hops, which weren't calculated.", "energy_eV": {"r²SCAN+rVV10": 2.97, "RPBE": 1.34, "rev-vdW-DF2": 2.56, "HSE06": 2.19}}}, {"leaves_as": "AsBr₃(g)", "its_unpaired_electrons_in_r²SCAN+rVV10": 0, "energy_eV": {"r²SCAN+rVV10": 4.33, "RPBE": 2.29, "rev-vdW-DF2": 3.47, "HSE06": 3.46}, "methods_on_the_sign": "they agree", "bonds_cut": {"As–As": 2, "As–Ga": 1, "Ga–Br": 4}, "net_bonds_gained_by_the_rest": {"As–Ga": 1}, "its_ligands": "It had none of its 3 ligands, and took 3 from other atoms.", "atoms_tried": 4, "largest_move_of_the_rest_Å": 2.36}], "from_the_starting_surface": [{"leaves_as": "Ga(g)", "its_unpaired_electrons_in_r²SCAN+rVV10": 1, "energy_eV": {"r²SCAN+rVV10": 5.01, "RPBE": 3.89, "rev-vdW-DF2": 4.36, "HSE06": 4.7}, "methods_on_the_sign": "they agree", "bonds_cut": {"As–Ga": 3}, "net_bonds_gained_by_the_rest": {"As–As": 1}, "atoms_tried": 2, "largest_move_of_the_rest_Å": 1.27}]}, "the_modified_layer": {"about": "All in r²SCAN+rVV10, as means over each group. For the surface's own atoms, two numbers are the values before and after the modification. Bonds are judged by distance. A back bond joins two of the starting surface's atoms, other than H and terminal groups, and counts as broken once it's 25% longer or another atom has gone into it. ICOHP (more negative for a stronger covalent bond, and not a bond energy) and the bond order ICOBI come from our DFT code's own, still provisional projection, and compare only between bonds of the same elements. Bader's charges are left out where their basins are in doubt. Löwdin's depend on the projection, and show only trends.", "added_atoms": [{"atoms": "4 Br, bonded to 2 Ga", "height_over_those_Å": 1.14, "Bader_charge_e": -0.51, "Löwdin_charge_e": -0.03, "Br–Ga": {"length_Å": 2.51, "range_Å": [2.42, 2.6], "ICOHP_eV": -4.03, "ICOBI": 0.61}}, {"atoms": "4 Br, bonded to 1 Ga", "height_over_those_Å": 1.94, "Bader_charge_e": -0.51, "Löwdin_charge_e": -0.18, "Br–Ga": {"length_Å": 2.301, "ICOHP_eV": -6.42, "ICOBI": 0.98}}], "lowest_and_highest_added_atom_over_the_starting_top_Å": [-0.28, 3.06], "mean_distance_to_the_nearest_like_added_atom_Å": {"Br": 3.77}, "the_surface's_atoms": [{"atoms": "4 Ga, bonded to 1 Br of the added atoms", "rise_Å": 0.08, "Bader_charge_e": [0.7, 0.85], "change_of_Löwdin_charge_e": 0.01, "back_bonds_an_atom": {"before": 3.5, "kept": 3.0, "broken": 0.5}, "kept_back_bonds": {"to": "As", "length_Å": [2.438, 2.439], "ICOHP_eV": [-5.17, -5.08], "ICOBI": [0.862, 0.83]}}, {"atoms": "2 Ga, bonded to 2 Br of the added atoms", "rise_Å": 0.44, "Bader_charge_e": [0.68, 0.98], "change_of_Löwdin_charge_e": 0.02, "back_bonds_an_atom": {"before": 3.0, "kept": 2.0, "broken": 1.0}, "kept_back_bonds": {"to": "As", "length_Å": [2.415, 2.422], "ICOHP_eV": [-5.4, -5.15], "ICOBI": [0.914, 0.841]}}, {"atoms": "2 lifted Ga, bonded to 2 Br of the added atoms", "rise_Å": 1.75, "Bader_charge_e": [0.68, 0.99], "change_of_Löwdin_charge_e": 0.01, "back_bonds_an_atom": {"before": 3.0, "kept": 1.0, "broken": 2.0, "new": {"As": 1.0}}, "kept_back_bonds": {"to": "As", "length_Å": [2.417, 2.503], "ICOHP_eV": [-5.55, -4.69], "ICOBI": [0.987, 0.822]}}], "broken_back_bonds_in_the_cell": 8}, "levels_eV": {"about": "The edges are the highest filled and lowest empty levels on the mesh, from the vacuum over the top face. The whole slab's are often states of its untreated back, so the upper half's take only levels with a third or more of their weight above about the starting slab's middle, and can jump by 1 eV or more as a level crosses that share. They are a thin slab's, which may be surface states, and aren't the bulk's ionisation energy or electron affinity.", "edges": {"r²SCAN+rVV10": {"before": {"whole_slab": [-5.17, -4.08], "upper_half": [-5.17, -4.08]}, "after": {"whole_slab": [-6.34, -5.08], "upper_half": [-6.34, -4.79]}}, "HSE06": {"before": {"whole_slab": [-5.33, -3.91], "upper_half": [-5.33, -3.91]}, "after": {"whole_slab": [-6.58, -4.96], "upper_half": [-6.58, -4.63]}}}, "rise_of_the_vacuum_level_over_the_held_atoms'_potential": {"r²SCAN+rVV10": 1.12, "RPBE": 1.12, "rev-vdW-DF2": 1.09, "HSE06": 1.2}}, "other_structures": {"others_that_r²SCAN+rVV10_relaxed_to_within_0.01_to_0.2_eV_a_cell": 0}, "structure": {"about": "Relaxed in r²SCAN+rVV10, in Cartesian Å, and without its 36 deepest atoms.", "cell": [[11.98, 0.0, 0.0], [0.0, 11.295, 0.0], [0.0, 0.0, 28.0]], "added": ["Br 0.57 2.76 13.52", "Br 0.57 8.40 13.52", "Br 8.37 10.22 12.13", "Br 8.37 4.57 12.13", "Br 3.84 9.92 12.10", "Br 3.84 4.27 12.10", "Br 9.78 1.70 10.18", "Br 9.78 7.35 10.18"], "others": ["Ga 1.58 3.34 11.54", "Ga 1.58 8.99 11.54", "As 5.98 1.64 10.53", "As 5.98 7.28 10.53", "As 0.28 5.20 10.49", "As 0.28 10.85 10.49", "Ga 7.76 0.07 10.23", "Ga 7.76 5.71 10.23", "As 2.01 6.95 10.15", "As 2.01 1.30 10.15", "Ga 4.16 0.12 10.12", "Ga 4.16 5.77 10.12", "Ga 5.99 2.72 8.34", "Ga 5.99 8.37 8.34", "As 3.99 9.81 8.26", "As 3.99 4.17 8.26", "As 0.08 4.19 8.24", "As 0.08 9.84 8.24", "As 7.92 9.94 8.23", "As 7.92 4.29 8.23", "Ga 2.01 8.34 8.13", "Ga 2.01 2.69 8.13", "Ga 9.93 8.62 8.12", "Ga 9.93 2.97 8.12"]}, "run_times": ["r²SCAN+rVV10 relaxation of the starting surface in our DFT code, with other functionals' single points (60 atoms): 781 s on 16 vCPUs (AMD EPYC).", "r²SCAN+rVV10 relaxations of a gas in our DFT code, with other functionals' single points, 8 runs (1 to 4 atoms): 29 to 657 s each on 8 vCPUs (AMD EPYC, Intel Xeon).", "relaxations with the treatment undone, on the learned potential PET-MAD-S (1.6): 41 s on 16 vCPUs (AMD EPYC 9755).", "r²SCAN+rVV10 relaxations of the surfaces that products leave behind, in our DFT code, with other functionals' single points (59 atoms): 2,454 s on 16 vCPUs (AMD EPYC).", "HSE06 single points in our DFT code, from r²SCAN+rVV10's states (60 atoms): 89 s on one H200.", "basin hopping on the learned potentials PET-MAD-XS and PET-MAD-S (1.6), 3 runs (68 atoms): 1,022 to 1,189 s each on 16 vCPUs (AMD EPYC, Intel Xeon).", "random changes to structures, with no calculation: 5 s on 4 vCPUs (AMD EPYC).", "relaxations with a learned potential, and not DFT, 6 runs (68 atoms): 1 to 22 s each on one shared H100.", "r²SCAN+rVV10 relaxations of a coverage's candidates in our DFT code, with other functionals' single points (68 atoms): 2,324 s on 16 vCPUs (AMD EPYC).", "r²SCAN+rVV10 relaxations of the surfaces that products leave behind, in our DFT code, with other functionals' single points (64 atoms): 6,470 s on 32 vCPUs (AMD EPYC 9755).", "HSE06 single points in our DFT code, from r²SCAN+rVV10's states (68 atoms): 171 s on one H100."]}